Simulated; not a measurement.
{"formula": "Ca2P2S6", "space_group": "C2/m", "property": "relaxed structure and formation energy", "method": {"name": "r²SCAN+rVV10", "program": "dft", "known_error": "On layered crystals in our tests, it missed measured formation enthalpies by 0.08 eV per atom and volumes by 1.9% on average. Its competing phases and elements may have used any of our builds. Put on one zero, their energies agreed within 0.13 meV per atom in nine of ten, but about one magnetic run in fifty ended in another state."}, "notes": ["A learned potential took the relaxation's first steps, and DFT finished it. No distortion of lower symmetry was looked for, except any that an order of spins or orbitals brings, so the crystal may be unstable against one.", "The hull is built from a list of measured and predicted phases of these elements, in the same method. Most of those were relaxed by a learned potential and then loosely by DFT, which in a few left the potential's cell as it was.", "A label such as S1 counts that element's sites, in the structure's order.", "The formation energy is relative to fcc Ca, black P (measured enthalpies usually start from red P or else from white P, which lies higher) and orthorhombic S₈.", "The gap in r²SCAN+rVV10 is typically 20 to 30% too narrow, by our tests."], "values": {"formation_energy_eV_per_atom": -1.186, "energy_above_hull_meV_per_atom": 78, "cohesive_energy_eV_per_atom": 4.18, "band_gap_eV": 2.9, "gap_is_direct": false, "least_direct_gap_eV": 2.93, "density_g_per_cm3": 2.29, "volume_Å3_per_atom": 24.22, "magnetic_order": "none", "dimensions_of_bonding": 2, "is_polar": false, "nearest_neighbours_Å": {"P–S": 2.03, "Ca–S": 2.83}, "neighbours": {"Ca": "6 S (2 at 2.83, 2 at 2.84 and 2 at 2.85 Å) [CaS₆ octahedron, angles 86 to 97°]", "P": "3 S at 2.03 Å and 1 P at 2.22 Å", "S1": "1 P at 2.03 Å and 2 Ca at 2.83 Å", "S2": "1 P at 2.03 Å and 2 Ca at 2.84 and 2.85 Å"}, "shortest_distances_of_other_pairs_Å": {"Ca–Ca": 3.76}, "lowest_mixture_of_other_formulas": [{"formula": "CaS", "space_group": "Fm-3m", "share_of_atoms": 0.4, "formation_energy_eV_per_atom": -2.485, "structure_is_from": "the Materials Project"}, {"formula": "P4S9", "space_group": "P2_1/c", "share_of_atoms": 0.325, "formation_energy_eV_per_atom": -0.213, "structure_is_from": "the Materials Project"}, {"formula": "P4S7", "space_group": "P2_1/c", "share_of_atoms": 0.275, "formation_energy_eV_per_atom": -0.223, "structure_is_from": "the Materials Project"}], "energy_above_that_mixture_meV_per_atom": -61}, "structure": {"cell": {"a": 6.519, "b": 11.297, "c": 6.905, "beta": 107.71}, "sites": [["Ca", "4g", 0, 0.1672, 0], ["P", "4i", 0.4458, 0, 0.8314], ["S", "4i", 0.2813, 0, 0.2529], ["S", "8j", 0.2317, 0.3505, 0.2567]], "relaxed_in": "r²SCAN+rVV10", "before_relaxation": {"source": "a calculated one from the Open Quantum Materials Database", "space_group": "C2/m", "cell": {"a": 6.558, "b": 11.357, "c": 7.14, "beta": 107.61}, "sites": [["Ca", "4g", 0, 0.167, 0], ["P", "4i", 0.4461, 0, 0.8364], ["S", "4i", 0.2822, 0, 0.247], ["S", "8j", 0.2314, 0.3506, 0.2495]]}}, "notes_on_the_results": {"notes": ["Through its 6 S, Ca shares edges with 3 Ca, and corners with 6 P. Through its 3 S, P shares corners with 6 Ca.", "The strongest bonds, judged by their lengths, form layers, and the shortest contact between those is S–S at 3.72 Å.", "The crystal lies 78 meV per atom above another structure of this formula, one from the Materials Project in space group P2_1/c. That structure has a formation energy of −1.264 eV per atom and 21.7 Å³ per atom, and is listed with 20 atoms in its primitive cell. On its own mesh of k-points, that structure's gap is 3.5 eV in r²SCAN+rVV10. The Materials Project or the COD lists a sample in that space group.", "No moments survive from a start with parallel spins.", "The band gap is indirect, from a point near k = (0.33, 1, −0.05) to a point near k = (0.66, 0, −0.41). The least direct gap lies at a point near k = (0.67, 0, −0.46). Here k is in the reciprocal axes of the conventional cell."]}, "run_times": {"relaxation_and_ground_state": ["The learned potential PET-MAD, first guess at the structure, which DFT may not use (10 atoms): 14 s on 4 vCPUs (AMD EPYC).", "r²SCAN+rVV10 single point (10 atoms, 36 k-points, spin-polarised): 13 s on 4 vCPUs (AMD EPYC).", "r²SCAN+rVV10 relaxation, 2 runs (10 atoms): 7 s (180 k-points, 2 steps) and 8 s (36 k-points, 8 steps) on 16 vCPUs (AMD EPYC).", "r²SCAN+rVV10 single point with band energies, 2 runs (10 atoms, 36 k-points): 8 s (bands at 77 k-points) and 8 s (bands at 57 k-points) on 16 vCPUs (AMD EPYC).", "r²SCAN+rVV10 single point with band energies (10 atoms, 36 k-points, bands at 10 k-points): 8 s on 4 vCPUs (AMD EPYC).", "Together these used 11 vCPU-minutes."]}}